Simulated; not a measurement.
{"formula": "In2ZrBr6", "space_group": "P4/mnc", "property": "dielectric response", "method": {"name": "r²SCAN perturbation theory for the field, and r²SCAN+rVV10 finite displacements for the vibrations, at 0 K", "program": "dft"}, "notes": ["The indices and the reflectance, at normal incidence, hold well below the gap and above the vibrations, and the polarisability is by Clausius and Mossotti's relation. A single permittivity is a mean over directions, and the single index and the reflectance follow from the mean electronic permittivity. The principal indices are listed lowest first, and the birefringence is their spread.", "Tensors have x along a and y in the plane of a and b, and a Born tensor is that of the atom at its site's listed position, with a row for each direction of the field. An element's sites are numbered in the structure's order.", "The listed frequencies are harmonic, at Γ and transverse, with each degenerate set given once, and a negative one is imaginary. Stability away from Γ wasn't calculated.", "The remaining notes are on the crystal's structure and ground state.", "A real form can lie above another if it is made at high pressure or temperature. DFT can also misrank two forms, as r²SCAN puts rutile above anatase, and hcp Co above bcc.", "The gap of a halide in r²SCAN+rVV10 is typically 25 to 35% too narrow, by our tests."], "structure": {"cell": {"a": 7.206, "c": 10.891}, "sites": [["In", "4d", 0, 0.5, 0.25], ["Zr", "2a", 0, 0, 0], ["Br", "4e", 0, 0, 0.2424], ["Br", "8h", 0.1943, 0.3071, 0]], "relaxed_in": "r²SCAN+rVV10", "starting_structure": "a calculated one from the Materials Project"}, "values": {"static_permittivity": null, "electronic_permittivity": 4.87, "ionic_permittivity": null, "refractive_index": 2.21, "principal_refractive_indices": [2.199, 2.199, 2.225], "birefringence": 0.026, "reflectance_below_the_gap": 0.142, "electronic_polarisability_Å3_per_formula_unit": 38.0, "static_permittivity_tensor": null, "electronic_permittivity_tensor": [[4.83, 0, 0], [0, 4.83, 0], [0, 0, 4.95]], "born_charges_e": [{"site": "In", "mean": 2.17, "tensor": [[1.96, -0.33, 0], [-0.33, 1.96, 0], [0, 0, 2.58]]}, {"site": "Zr", "mean": 4.62, "tensor": [[4.72, -0.75, 0], [0.75, 4.72, 0], [0, 0, 4.41]]}, {"site": "Br1", "mean": -1.5, "tensor": [[-1.21, 0.03, 0], [-0.03, -1.21, 0], [0, 0, -2.09]]}, {"site": "Br2", "mean": -1.49, "tensor": [[-1.02, -0.34, 0], [-0.59, -2.09, 0], [0, 0, -1.35]]}], "infrared_active_frequencies_cm-1": [14, 20, 22, 33, 54, 67, 103, 105, 106, 219, 222, 226], "permittivity_that_each_adds": null, "other_optical_frequencies_cm-1": [-20, 18, 21, 28, 33, 38, 52, 56, 57, 62, 73, 74, 92, 96, 103, 105, 109, 158, 160, 162, 173, 200, 205, 228], "highest_polar_longitudinal_frequency_cm-1": 255}, "ground_state": {"method": "r²SCAN+rVV10", "program": "dft", "energy_above_hull_meV_per_atom": 6, "magnetic_order": "none"}, "notes_on_the_results": {"notes": ["The static permittivity is too unsure to count as a result. A polar vibration, at 14 cm⁻¹, is too near zero to tell whether the crystal would distort, since for such a vibration a real frequency under 20 cm⁻¹ can't be told from an imaginary one. As calculated, the static permittivity would be 83.3 in the plane of a and b and 70.8 along c, with a mean of 79.1.", "The lowest optical vibration's kinetic energy is 58% Br and 42% In, and the highest one's 60% Zr and 40% Br.", "By site, the lowest vibration's kinetic energy is 42% In, 32% Br1 and 26% Br2.", "The structure's symmetry forbids piezoelectricity.", "The remaining notes are on the crystal's structure and ground state.", "The crystal lies 6 meV per atom above another structure of this formula, one from OQMD in space group P2_1/c."], "on_the_method": {"known_error": "In our tests against measurements, in r²SCAN, electronic permittivities under 5, in transition metals' compounds, were typically 10% off (4 crystals)."}}, "run_times": {"this_property": ["r²SCAN+rVV10 finite-difference Γ-point phonons with their ground state (18 atoms, 36 k-points): 84 s on 16 vCPUs (AMD EPYC).", "r²SCAN DFPT permittivity and Born charges with their ground state (18 atoms, 36 k-points, further k-points of its own for the field's response): 27 s on 16 vCPUs (AMD EPYC).", "Together these used 30 vCPU-minutes."]}}